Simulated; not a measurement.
{"formula": "MgSbF6", "space_group": "R-3", "property": "band gap", "method": {"name": "HSE06, without phonons or spin–orbit coupling, but for the values that name the coupling", "program": "dft", "known_error": "We have no test on such magnets, and in our tests on 44 magnetic insulators of 3d metals HSE06 missed the measured gap by 0.7 eV on average."}, "notes": ["Whether the gap is direct is judged in the zone of the magnetic cell, which is twice as large as the crystal's primitive cell and folds its bands.", "That is with the moments along c, and is only an estimate, since a magnet's band edges may be other states in the two methods.", "The remaining notes are on the crystal's structure and ground state.", "r²SCAN can choose the wrong magnetic order, or give one to a crystal that really has none."], "caution": "The crystal's structure or ground state is in some doubt; see the notes after the results.", "values": {"band_gap_eV": 1.29, "gap_type": "indirect", "least_direct_gap_eV": 1.7, "band_gap_with_spin_orbit_eV": 1.29, "sizes_of_the_largest_moments_within_atomic_spheres_μB": {"Sb": 0.18}}, "structure": {"cell": {"a": 5.231, "c": 14.037}, "sites": [["Mg", "3a", 0, 0, 0], ["Sb", "3b", 0, 0, 0.5], ["F", "18f", 0.0051, 0.3812, 0.749]], "relaxed_in": "r²SCAN", "starting_structure": "a calculated one from the Materials Project"}, "ground_state": {"method": "r²SCAN", "program": "dft", "energy_above_hull_meV_per_atom": 132, "band_gap_eV": 0.36, "band_gap_with_spin_orbit_eV": 0.36, "magnetic_order": "antiferromagnetic"}, "notes_on_the_results": {"notes": ["Spin–orbit coupling doesn't change the gap in r²SCAN on this structure, and so is taken not to change HSE06's.", "The remaining notes are on the crystal's structure and ground state.", "By the formula's charges, its Sb has a partly filled s shell, so in the real crystal those ions may split into two valences, and have no moments. In our tests the lowest forms of BaBiO₃, SrBiO₃ and BiO₂ had two Bi sites and no moments."]}, "run_times": {"this_property": ["HSE06 single point with band energies (16 atoms, 32 k-points, bands at 1 k-point, spin-polarised): 42 s on 16 vCPUs (AMD EPYC)."]}}